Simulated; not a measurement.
{"series": "Core levels after adsorption of WF6 on amorphous HfO₂", "what_changes": "how the surface is ended", "about": "These values are gathered from the members' own records, and the series may have further members that aren't given here. A pair of members is compared in the methods that have both. The methods disagree on it if two put it in opposite orders, each by more than any stated margin, and it's otherwise too close to tell if one is within that margin. Signs are counted likewise. A percentage is null where the mean size is within the margin. Agreement between methods doesn't show that they're right.", "quantities": [{"quantity": "W 4f7/2 binding energy from the clean face's vacuum level, in eV", "methods_and_checks": ["Plane-wave PAW DFT in VASP 6.6.1, as the difference of total energies with and without a core hole, corrected on a surface for the hole's periodic images. Each functional takes the same structure, which r²SCAN+rVV10 in our DFT code relaxed, mostly from a learned potential's proposal. Each element's binding energies are tied to one measured line, so the functionals' agreement on their size shows little, and it's their changes between members that test them. The runs have a frozen core, and on our test molecules r²SCAN's 2p shifts of Al, Si, P and S were on average 6 to 7% larger than all-electron PySCF's, by up to 0.6 eV, and some metals' were off by as large a share or more. A small shift whose initial- and final-state parts nearly cancel can be off by a larger one. A member with unlike atoms of an element gives the sort that its note names. Unless the quantity names an element, that atom can be of another element from one member to the next, as the one that binds comes first. Outside metals each face has its own zero, its vacuum level, so a change of binding energy between faces includes that of their potentials, and spectra wouldn't show it as it stands. Members can differ in their site and coverage, and their own records have the known errors."], "members": [{"member": "amorphous HfO₂ with 6.7 F per nm²", "note": "4f7/2 of W in WF6, bonded to 6 F, and to O of the surface; its own record has a doubt; its sort is unchecked against measurements. Its energy was slow to settle, probably as electrons drifted into a level that the hole pulls down, so every functional's value may include some or all of that transfer.", "r²SCAN": 42.84, "HSE06": 43.35, "PBEsol": 42.29}, {"member": "amorphous HfO₂ with 6.7 OH per nm²", "note": "4f7/2 of W in WF6, bonded to 6 F, and to O of the surface; its own record has a doubt; its sort is unchecked against measurements. Its energy was slow to settle, probably as electrons drifted into a level that the hole pulls down, so every functional's value may include some or all of that transfer.", "r²SCAN": 41.91, "HSE06": 42.47, "PBEsol": 41.3}], "agreement": {"margin": 0.1, "all methods": {"on_each_member's_sign": {"agree": 2, "disagree": 0}, "on_each_pair's_order": {"agree": 1, "disagree": 0}}, "HSE06 against r²SCAN": {"on_each_member's_sign": {"agree": 2, "disagree": 0}, "on_each_pair's_order": {"agree": 1, "disagree": 0}, "mean_difference": 0.535, "mean_absolute_difference_as_percent_of_the_mean_size": 1.3, "mean_absolute_difference_in_changes_between_members_as_percent_of_their_mean_size": 5.4}, "PBEsol against r²SCAN": {"on_each_member's_sign": {"agree": 2, "disagree": 0}, "on_each_pair's_order": {"agree": 1, "disagree": 0}, "mean_difference": -0.58, "mean_absolute_difference_as_percent_of_the_mean_size": 1.4, "mean_absolute_difference_in_changes_between_members_as_percent_of_their_mean_size": 6.5}}}, {"quantity": "shift from free WF6's W bonded to 6 F, in eV", "methods_and_checks": ["Plane-wave PAW DFT in VASP 6.6.1, as the difference of total energies with and without a core hole, corrected on a surface for the hole's periodic images. Each functional takes the same structure, which r²SCAN+rVV10 in our DFT code relaxed, mostly from a learned potential's proposal. Each element's binding energies are tied to one measured line, so the functionals' agreement on their size shows little, and it's their changes between members that test them. The runs have a frozen core, and on our test molecules r²SCAN's 2p shifts of Al, Si, P and S were on average 6 to 7% larger than all-electron PySCF's, by up to 0.6 eV, and some metals' were off by as large a share or more. A small shift whose initial- and final-state parts nearly cancel can be off by a larger one. A member with unlike atoms of an element gives the sort that its note names. Unless the quantity names an element, that atom can be of another element from one member to the next, as the one that binds comes first. Outside metals each face has its own zero, its vacuum level, so a change of binding energy between faces includes that of their potentials, and spectra wouldn't show it as it stands. Members can differ in their site and coverage, and their own records have the known errors."], "members": [{"member": "amorphous HfO₂ with 6.7 F per nm²", "note": "4f7/2 of W in WF6, bonded to 6 F, and to O of the surface; counted from free WF6's W bonded to 6 F; its own record has a doubt; its sort is unchecked against measurements. Its energy was slow to settle, probably as electrons drifted into a level that the hole pulls down, so every functional's value may include some or all of that transfer.", "r²SCAN": -3.03, "HSE06": -3.09, "PBEsol": -2.89}, {"member": "amorphous HfO₂ with 6.7 OH per nm²", "note": "4f7/2 of W in WF6, bonded to 6 F, and to O of the surface; counted from free WF6's W bonded to 6 F; its own record has a doubt; its sort is unchecked against measurements. Its energy was slow to settle, probably as electrons drifted into a level that the hole pulls down, so every functional's value may include some or all of that transfer.", "r²SCAN": -3.96, "HSE06": -3.98, "PBEsol": -3.88}], "agreement": {"margin": 0.1, "all methods": {"on_each_member's_sign": {"agree": 2, "disagree": 0}, "on_each_pair's_order": {"agree": 1, "disagree": 0}}, "HSE06 against r²SCAN": {"on_each_member's_sign": {"agree": 2, "disagree": 0}, "on_each_pair's_order": {"agree": 1, "disagree": 0}, "mean_difference": -0.04, "mean_absolute_difference_as_percent_of_the_mean_size": 1.1, "mean_absolute_difference_in_changes_between_members_as_percent_of_their_mean_size": 4.3}, "PBEsol against r²SCAN": {"on_each_member's_sign": {"agree": 2, "disagree": 0}, "on_each_pair's_order": {"agree": 1, "disagree": 0}, "mean_difference": 0.11, "mean_absolute_difference_as_percent_of_the_mean_size": 3.1, "mean_absolute_difference_in_changes_between_members_as_percent_of_their_mean_size": 6.5}}}, {"quantity": "F 1s binding energy from the clean face's vacuum level, in eV", "methods_and_checks": ["Plane-wave PAW DFT in VASP 6.6.1, as the difference of total energies with and without a core hole, corrected on a surface for the hole's periodic images. Each functional takes the same structure, which r²SCAN+rVV10 in our DFT code relaxed, mostly from a learned potential's proposal. Each element's binding energies are tied to one measured line, so the functionals' agreement on their size shows little, and it's their changes between members that test them. The runs have a frozen core, and on our test molecules r²SCAN's 2p shifts of Al, Si, P and S were on average 6 to 7% larger than all-electron PySCF's, by up to 0.6 eV, and some metals' were off by as large a share or more. A small shift whose initial- and final-state parts nearly cancel can be off by a larger one. A member with unlike atoms of an element gives the sort that its note names. Unless the quantity names an element, that atom can be of another element from one member to the next, as the one that binds comes first. Outside metals each face has its own zero, its vacuum level, so a change of binding energy between faces includes that of their potentials, and spectra wouldn't show it as it stands. Members can differ in their site and coverage, and their own records have the known errors."], "members": [{"member": "amorphous HfO₂ with 6.7 F per nm²", "note": "1s of F in WF6, bonded to W, and to Hf of the surface; its sort is unchecked against measurements", "r²SCAN": 690.91, "HSE06": 690.89, "PBEsol": 690.88}, {"member": "amorphous HfO₂ with 6.7 OH per nm²", "note": "1s of F in WF6, bonded to W, and to Hf of the surface; its sort is unchecked against measurements", "r²SCAN": 689.83, "HSE06": 689.84, "PBEsol": 689.75}], "agreement": {"margin": 0.1, "all methods": {"on_each_member's_sign": {"agree": 2, "disagree": 0}, "on_each_pair's_order": {"agree": 1, "disagree": 0}}, "HSE06 against r²SCAN": {"on_each_member's_sign": {"agree": 2, "disagree": 0}, "on_each_pair's_order": {"agree": 1, "disagree": 0}, "mean_difference": -0.005, "mean_absolute_difference_as_percent_of_the_mean_size": 0.0, "mean_absolute_difference_in_changes_between_members_as_percent_of_their_mean_size": 2.8}, "PBEsol against r²SCAN": {"on_each_member's_sign": {"agree": 2, "disagree": 0}, "on_each_pair's_order": {"agree": 1, "disagree": 0}, "mean_difference": -0.055, "mean_absolute_difference_as_percent_of_the_mean_size": 0.0, "mean_absolute_difference_in_changes_between_members_as_percent_of_their_mean_size": 4.6}}}, {"quantity": "shift from free WF6's F bonded to W, in eV", "methods_and_checks": ["Plane-wave PAW DFT in VASP 6.6.1, as the difference of total energies with and without a core hole, corrected on a surface for the hole's periodic images. Each functional takes the same structure, which r²SCAN+rVV10 in our DFT code relaxed, mostly from a learned potential's proposal. Each element's binding energies are tied to one measured line, so the functionals' agreement on their size shows little, and it's their changes between members that test them. The runs have a frozen core, and on our test molecules r²SCAN's 2p shifts of Al, Si, P and S were on average 6 to 7% larger than all-electron PySCF's, by up to 0.6 eV, and some metals' were off by as large a share or more. A small shift whose initial- and final-state parts nearly cancel can be off by a larger one. A member with unlike atoms of an element gives the sort that its note names. Unless the quantity names an element, that atom can be of another element from one member to the next, as the one that binds comes first. Outside metals each face has its own zero, its vacuum level, so a change of binding energy between faces includes that of their potentials, and spectra wouldn't show it as it stands. Members can differ in their site and coverage, and their own records have the known errors."], "members": [{"member": "amorphous HfO₂ with 6.7 F per nm²", "note": "1s of F in WF6, bonded to W, and to Hf of the surface; counted from free WF6's F bonded to W; its sort is unchecked against measurements", "r²SCAN": -2.49, "HSE06": -2.57, "PBEsol": -2.46}, {"member": "amorphous HfO₂ with 6.7 OH per nm²", "note": "1s of F in WF6, bonded to W, and to Hf of the surface; counted from free WF6's F bonded to W; its sort is unchecked against measurements", "r²SCAN": -3.56, "HSE06": -3.61, "PBEsol": -3.59}], "agreement": {"margin": 0.1, "all methods": {"on_each_member's_sign": {"agree": 2, "disagree": 0}, "on_each_pair's_order": {"agree": 1, "disagree": 0}}, "HSE06 against r²SCAN": {"on_each_member's_sign": {"agree": 2, "disagree": 0}, "on_each_pair's_order": {"agree": 1, "disagree": 0}, "mean_difference": -0.065, "mean_absolute_difference_as_percent_of_the_mean_size": 2.1, "mean_absolute_difference_in_changes_between_members_as_percent_of_their_mean_size": 2.8}, "PBEsol against r²SCAN": {"on_each_member's_sign": {"agree": 2, "disagree": 0}, "on_each_pair's_order": {"agree": 1, "disagree": 0}, "mean_difference": 0.0, "mean_absolute_difference_as_percent_of_the_mean_size": 1.0, "mean_absolute_difference_in_changes_between_members_as_percent_of_their_mean_size": 5.6}}}, {"quantity": "shift from the substrate's own line, of a surface atom that the species has changed, in eV", "methods_and_checks": ["Plane-wave PAW DFT in VASP 6.6.1, as the difference of total energies with and without a core hole, corrected on a surface for the hole's periodic images. Each functional takes the same structure, which r²SCAN+rVV10 in our DFT code relaxed, mostly from a learned potential's proposal. Each element's binding energies are tied to one measured line, so the functionals' agreement on their size shows little, and it's their changes between members that test them. The runs have a frozen core, and on our test molecules r²SCAN's 2p shifts of Al, Si, P and S were on average 6 to 7% larger than all-electron PySCF's, by up to 0.6 eV, and some metals' were off by as large a share or more. A small shift whose initial- and final-state parts nearly cancel can be off by a larger one. A member with unlike atoms of an element gives the sort that its note names. Unless the quantity names an element, that atom can be of another element from one member to the next, as the one that binds comes first. Outside metals each face has its own zero, its vacuum level, so a change of binding energy between faces includes that of their potentials, and spectra wouldn't show it as it stands. Members can differ in their site and coverage, and their own records have the known errors."], "members": [{"member": "amorphous HfO₂ with 6.7 F per nm²", "note": "1s of surface O bonded to Hf, and to W of the species; its sort is unchecked against measurements", "r²SCAN": 0.98, "HSE06": 1.05, "PBEsol": 0.88}, {"member": "amorphous HfO₂ with 6.7 OH per nm²", "note": "4f7/2 of surface Hf bonded to 5 O, and to 2 F of the species; its sort is unchecked against measurements", "r²SCAN": 0.74, "HSE06": 0.8, "PBEsol": 0.68}], "agreement": {"margin": 0.1, "all methods": {"on_each_member's_sign": {"agree": 2, "disagree": 0}, "on_each_pair's_order": {"agree": 1, "disagree": 0}}, "HSE06 against r²SCAN": {"on_each_member's_sign": {"agree": 2, "disagree": 0}, "on_each_pair's_order": {"agree": 1, "disagree": 0}, "mean_difference": 0.065, "mean_absolute_difference_as_percent_of_the_mean_size": 7.6, "mean_absolute_difference_in_changes_between_members_as_percent_of_their_mean_size": 4.2}, "PBEsol against r²SCAN": {"on_each_member's_sign": {"agree": 2, "disagree": 0}, "on_each_pair's_order": {"agree": 1, "disagree": 0}, "mean_difference": -0.08, "mean_absolute_difference_as_percent_of_the_mean_size": 9.3, "mean_absolute_difference_in_changes_between_members_as_percent_of_their_mean_size": 16.7}}}]}